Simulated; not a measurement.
{"formula": "SrCaRhZn", "space_group": "R3m", "property": "plasma frequency and Fermi velocity", "method": {"name": "r²SCAN+rVV10", "program": "The DFT code and BoltzTraP2 26.3.1", "known_error": "In our tests on 28 metals, its plasma frequencies missed the measured ones by 13% in the median and were mostly too high, most of all in the magnets Fe and FeSn, at 1.7 and 2.6 times the measured."}, "notes": ["BoltzTraP2 interpolated the bands from 208 irreducible k-points. The sums over the Fermi surface are at 300 K, without spin–orbit coupling. The plasma frequency is Drude's, unscreened. All electrons are taken to have one mean free path λ, which isn't calculated. Correlations that make electrons heavier are left out."], "values": {"plasma_frequency_eV": 4.22, "rms_fermi_velocity_1e5_m_per_s": 5.26, "resistivity_times_mean_free_path_1e-16_ohm_m2": 15.8, "lowest_plasma_frequency_eV": 3.98, "highest_plasma_frequency_eV": 4.33, "resistivity_times_mean_free_path_along_best_axis_1e-16_ohm_m2": 15.0, "resistivity_times_mean_free_path_along_worst_axis_1e-16_ohm_m2": 17.7}, "structure": {"cell": {"a": 4.274, "c": 22.479}, "sites": [["Sr", "3a", 0, 0, 0], ["Ca", "3a", 0, 0, 0.1713], ["Rh", "3a", 0, 0, 0.424], ["Zn", "3a", 0, 0, 0.7586]], "relaxed_in": "r²SCAN+rVV10", "starting_structure": "a calculated one from the Alexandria database"}, "ground_state": {"method": "r²SCAN+rVV10", "program": "dft", "energy_above_hull_meV_per_atom": 30, "magnetic_order": "none"}, "notes_on_the_results": {"notes": ["The plasma frequency is 4.33 eV in the ab plane and 3.98 along c, with a root mean square of 4.22. On their own k-mesh, these sums have 0.73 states per eV and atom at the Fermi level.", "The resistivity times λ is 15.0 × 10⁻¹⁶ Ω m² in the ab plane and 17.7 along c, with a harmonic mean of 15.8."]}, "run_times": {"this_property": ["r²SCAN+rVV10 single point with band energies, 2 runs (4 atoms, 400 k-points): 15 s (bands at 88 k-points) and 18 s (bands at 208 k-points) on 4 vCPUs (AMD EPYC).", "r²SCAN+rVV10 single point with band energies (4 atoms, 400 k-points, bands at 320 k-points): 11 s on 16 vCPUs (AMD EPYC).", "BoltzTraP2, band interpolation and Boltzmann transport, 2 runs (4 atoms, 3 bands): 5 s (208 irreducible k-points) and 6 s (88 irreducible k-points) on 4 vCPUs (AMD EPYC).", "Together these used 5.9 vCPU-minutes."]}}